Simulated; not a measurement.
{"formula": "Ge3O4", "space_group": "P4_2/mbc", "property": "electronic permittivity and Born charges", "method": {"name": "HSE06 perturbation theory, with the ions held, on the structure from r²SCAN", "program": "dft", "known_error": "In our tests of HSE06 on 19 crystals without moments, the electronic permittivity was typically 2% from the measured one, and at worst 35% too low."}, "notes": ["Those differ slightly, which adds to the error of any difference between the runs, and can by itself fail a check.", "The indices and the reflectance, at normal incidence, hold well below the gap and above the vibrations, and the polarisability is by Clausius and Mossotti's relation. A single permittivity is a mean over directions, and the single index and the reflectance follow from the mean electronic permittivity. The principal indices are listed lowest first, and the birefringence is their spread.", "Tensors have x along a and y in the plane of a and b, and a Born tensor is that of the atom at its site's listed position, with a row for each direction of the field. An element's sites are numbered in the structure's order.", "The structure's stability wasn't tested in HSE06.", "The remaining notes are on the crystal's structure and ground state.", "The gap in r²SCAN is typically 20 to 30% too narrow, by our tests."], "caution": "Some of these results are doubtful; see the notes after them.", "structure": {"cell": {"a": 8.042, "c": 5.641}, "sites": [["Ge", "4d", 0, 0.5, 0.25], ["Ge", "8h", 0.1479, 0.1674, 0], ["O", "8g", 0.3318, 0.8318, 0.25], ["O", "8h", 0.1023, 0.6203, 0]], "relaxed_in": "r²SCAN", "starting_structure": "a guess, made by putting other elements into another crystal's structure, and relaxing or resizing it with learned potentials"}, "values": {"electronic_permittivity": 4.63, "refractive_index": 2.15, "principal_refractive_indices": [2.135, 2.135, 2.184], "birefringence": 0.049, "reflectance_below_the_gap": 0.134, "electronic_polarisability_Å3_per_formula_unit": 11.9, "electronic_permittivity_tensor": [[4.56, 0, 0], [0, 4.56, 0], [0, 0, 4.77]], "born_charges_e": [{"site": "Ge1", "mean": 4.1, "tensor": [[3.97, -0.28, 0], [-0.28, 3.97, 0], [0, 0, 4.37]]}, {"site": "Ge2", "mean": 2.84, "tensor": [[2.92, -0.38, 0], [-0.41, 2.9, 0], [0, 0, 2.69]]}, {"site": "O1", "mean": -2.44, "tensor": [[-2.23, -0.14, 0.83], [-0.14, -2.23, -0.83], [1.11, -1.11, -2.84]]}, {"site": "O2", "mean": -2.45, "tensor": [[-3.52, -0.24, 0], [-0.51, -1.79, 0], [0, 0, -2.04]]}]}, "ground_state": {"method": "r²SCAN", "program": "dft", "energy_above_hull_meV_per_atom": 100, "magnetic_order": "none"}, "notes_on_the_results": {"notes": ["The field's k-mesh was a little too coarse. So HSE06's response is corrected by two thirds of the change that r²SCAN shows from that mesh to a converged one, since HSE06's electronic permittivity changed by about that share in our tests. Uncorrected, the mean electronic permittivity is 4.59.", "The remaining notes are on the crystal's structure and ground state.", "Learned potentials relaxed some other structures of this formula and put them higher, and DFT didn't calculate them, so one may still be lower."]}, "run_times": {"this_property": ["HSE06 single point (28 atoms, 16 k-points): 28 s on 16 vCPUs (AMD EPYC).", "HSE06 DFPT permittivity and Born charges with their ground state (28 atoms, 16 k-points): 7.9 min on 32 vCPUs (AMD EPYC).", "r²SCAN DFPT permittivity and Born charges with their ground state (28 atoms, 16 k-points): 80 s on 16 vCPUs (AMD EPYC).", "r²SCAN DFPT permittivity and Born charges with their ground state (28 atoms, 48 k-points, further k-points of its own for the field's response): 32 s on 16 vCPUs (AMD EPYC).", "Together these used 4.8 vCPU-hours."]}}